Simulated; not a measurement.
{"series": "On MgF₂(110), Al(CH₃)₃ hands one CH₃ after another to one Mg atom", "what_changes": "the number that the atom has already", "about": "These values are gathered from the members' own records, and the series may have further members that aren't given here. A pair of members is compared in the methods that have both. The methods disagree on it if two put it in opposite orders, each by more than any stated margin, and it's otherwise too close to tell if one is within that margin. Signs are counted likewise. A percentage is null where the mean size is within the margin. Agreement between methods doesn't show that they're right.", "quantities": [{"quantity": "the adsorption energy, in eV", "methods_and_checks": ["A model of a step in thermal atomic layer etching. Materials and reagents are varied systematically, so this pair needn't be a known or workable etch. A star marks what is bound to the surface. Each gas is the one written molecule, though some would condense or form dimers, as those of Al and Ga do strongly. Plane-wave PAW DFT on slabs in the DFT code, with no zero-point terms. A learned potential proposed the structures, r²SCAN+rVV10 converged them, and any other method is a single point on those. This sort missed our check against the temperatures at which chlorosilanes begin to exchange Cl for F on fluoride powders, which tests only an order. Over 14 cases, the path's highest point over the free reagent in r²SCAN+rVV10 put 16 of 22 like pairs (73%) in the measured order, where the mark was 75% and chance gives 50%. No other reagent or sort of surface was tested. Si(CH₃)₄, which doesn't react, lay above SiCl₄ on 5 of the 5 fluorides that have both values, where the mark was 5 of 6. No single step's measured barrier was found. RPBE has no dispersion term, so can put a state that dispersion binds, as it does a large adsorbed molecule, far too high. The methods' agreement is therefore also counted without it. A search with twice the effort and another seed led DFT to a highest saddle or a product over 0.1 eV lower in 8 of 28 repeated cases (by up to 1.19 eV), and to another sort of outcome in 3. On bare oxides alone, it found a lower one in 4 of 7. "], "members": [{"member": "0", "note": "F* + Al(CH₃)₃ → CH₃* + AlF(CH₃)₂. The gas is bound as an adduct, by its Al to the surface's F.", "r²SCAN+rVV10": -1.47, "HSE06-D3(BJ)": -1.41, "rev-vdW-DF2": -1.11, "RPBE": -0.03, "ωB97M-V": -1.4}, {"member": "1", "note": "F* + Al(CH₃)₃ → CH₃* + AlF(CH₃)₂. The gas is bound as an adduct, by its Al to the surface's F. Its starting surface may be metastable. Its own record lists a doubt.", "r²SCAN+rVV10": -1.48, "HSE06-D3(BJ)": -1.42, "rev-vdW-DF2": -1.12, "RPBE": 0.01, "ωB97M-V": -1.41}], "agreement": {"margin": 0.03, "all methods but RPBE": {"on_each_member's_sign": {"agree": 2, "disagree": 0}, "on_each_pair's_order": {"agree": 0, "disagree": 0, "too_close_to_tell": 1}}, "all methods": {"on_each_member's_sign": {"agree": 0, "disagree": 0, "too_close_to_tell": 2}, "on_each_pair's_order": {"agree": 0, "disagree": 0, "too_close_to_tell": 1}}, "HSE06-D3(BJ) against r²SCAN+rVV10": {"on_each_member's_sign": {"agree": 2, "disagree": 0}, "on_each_pair's_order": {"agree": 0, "disagree": 0, "too_close_to_tell": 1}, "mean_difference": 0.06, "mean_absolute_difference_as_percent_of_the_mean_size": 4.1, "mean_absolute_difference_in_changes_between_members_as_percent_of_their_mean_size": null}, "rev-vdW-DF2 against r²SCAN+rVV10": {"on_each_member's_sign": {"agree": 2, "disagree": 0}, "on_each_pair's_order": {"agree": 0, "disagree": 0, "too_close_to_tell": 1}, "mean_difference": 0.36, "mean_absolute_difference_as_percent_of_the_mean_size": 24.4, "mean_absolute_difference_in_changes_between_members_as_percent_of_their_mean_size": null}, "ωB97M-V against r²SCAN+rVV10": {"on_each_member's_sign": {"agree": 2, "disagree": 0}, "on_each_pair's_order": {"agree": 0, "disagree": 0, "too_close_to_tell": 1}, "mean_difference": 0.07, "mean_absolute_difference_as_percent_of_the_mean_size": 4.7, "mean_absolute_difference_in_changes_between_members_as_percent_of_their_mean_size": null}, "RPBE against r²SCAN+rVV10": {"on_each_member's_sign": {"agree": 0, "disagree": 0, "too_close_to_tell": 2}, "on_each_pair's_order": {"agree": 0, "disagree": 0, "too_close_to_tell": 1}, "mean_difference": 1.46, "mean_absolute_difference_as_percent_of_the_mean_size": 99.3, "mean_absolute_difference_in_changes_between_members_as_percent_of_their_mean_size": null}}}, {"quantity": "the reaction energy, in eV", "methods_and_checks": ["A model of a step in thermal atomic layer etching. Materials and reagents are varied systematically, so this pair needn't be a known or workable etch. A star marks what is bound to the surface. Each gas is the one written molecule, though some would condense or form dimers, as those of Al and Ga do strongly. Plane-wave PAW DFT on slabs in the DFT code, with no zero-point terms. A learned potential proposed the structures, r²SCAN+rVV10 converged them, and any other method is a single point on those. This sort missed our check against the temperatures at which chlorosilanes begin to exchange Cl for F on fluoride powders, which tests only an order. Over 14 cases, the path's highest point over the free reagent in r²SCAN+rVV10 put 16 of 22 like pairs (73%) in the measured order, where the mark was 75% and chance gives 50%. No other reagent or sort of surface was tested. Si(CH₃)₄, which doesn't react, lay above SiCl₄ on 5 of the 5 fluorides that have both values, where the mark was 5 of 6. No single step's measured barrier was found. RPBE has no dispersion term, so can put a state that dispersion binds, as it does a large adsorbed molecule, far too high. The methods' agreement is therefore also counted without it. A search with twice the effort and another seed led DFT to a highest saddle or a product over 0.1 eV lower in 8 of 28 repeated cases (by up to 1.19 eV), and to another sort of outcome in 3. On bare oxides alone, it found a lower one in 4 of 7. "], "members": [{"member": "0", "note": "F* + Al(CH₃)₃ → CH₃* + AlF(CH₃)₂. ", "r²SCAN+rVV10": 1.4, "HSE06-D3(BJ)": 1.37, "rev-vdW-DF2": 1.37, "RPBE": 1.51, "ωB97M-V": 1.38}, {"member": "1", "note": "F* + Al(CH₃)₃ → CH₃* + AlF(CH₃)₂. The forms with several ligands are from one search alone. Its starting surface may be metastable. The surface after is in the lowest form that was found with the ligand on that atom, and not the path's own. With 2 CH₃, a form with a ligand on a neighbouring atom may lie lower. Its own record lists a doubt. ", "r²SCAN+rVV10": 1.47, "rev-vdW-DF2": 1.46, "RPBE": 1.7, "HSE06-D3(BJ)": 1.48, "ωB97M-V": 1.42}], "agreement": {"margin": 0.03, "all methods but RPBE": {"on_each_member's_sign": {"agree": 2, "disagree": 0}, "on_each_pair's_order": {"agree": 1, "disagree": 0}}, "all methods": {"on_each_member's_sign": {"agree": 2, "disagree": 0}, "on_each_pair's_order": {"agree": 1, "disagree": 0}}, "HSE06-D3(BJ) against r²SCAN+rVV10": {"on_each_member's_sign": {"agree": 2, "disagree": 0}, "on_each_pair's_order": {"agree": 1, "disagree": 0}, "mean_difference": -0.01, "mean_absolute_difference_as_percent_of_the_mean_size": 1.4, "mean_absolute_difference_in_changes_between_members_as_percent_of_their_mean_size": 57.1}, "rev-vdW-DF2 against r²SCAN+rVV10": {"on_each_member's_sign": {"agree": 2, "disagree": 0}, "on_each_pair's_order": {"agree": 1, "disagree": 0}, "mean_difference": -0.02, "mean_absolute_difference_as_percent_of_the_mean_size": 1.4, "mean_absolute_difference_in_changes_between_members_as_percent_of_their_mean_size": 28.6}, "ωB97M-V against r²SCAN+rVV10": {"on_each_member's_sign": {"agree": 2, "disagree": 0}, "on_each_pair's_order": {"agree": 1, "disagree": 0}, "mean_difference": -0.035, "mean_absolute_difference_as_percent_of_the_mean_size": 2.4, "mean_absolute_difference_in_changes_between_members_as_percent_of_their_mean_size": 42.9}, "RPBE against r²SCAN+rVV10": {"on_each_member's_sign": {"agree": 2, "disagree": 0}, "on_each_pair's_order": {"agree": 1, "disagree": 0}, "mean_difference": 0.17, "mean_absolute_difference_as_percent_of_the_mean_size": 11.8, "mean_absolute_difference_in_changes_between_members_as_percent_of_their_mean_size": 171.4}}}]}